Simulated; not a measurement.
{"formula": "AgMnO2", "space_group": "C2/m", "property": "magnetic ground state among collinear orders", "method": {"name": "r²SCAN+U (U = 1.7 eV on Mn)", "program": "dft", "known_error": "On oxides and halides with a U in our tests, it told rightly whether a magnet has a net moment or is an antiferromagnet in 158 of 184, missed measured ordered moments by 0.3 μB on average, and gave an order to 10 of 11 that really have none. Its competing phases and elements may have used one too. Put on one zero, their energies agreed within 0.13 meV per atom in nine of ten, but about one magnetic run in fifty ended in another state."}, "notes": ["The moments are spins alone, and a site's is that within a sphere whose radius is about 0.4 of its atom's shortest bond.", "In our tests on oxides, the gap in r²SCAN with a U missed measured ones by 0.5 eV on average, and was about as often too wide as too narrow."], "caution": "Some of these results are doubtful; see the notes after them.", "structure": {"cell": {"a": 5.595, "b": 2.901, "c": 6.348, "beta": 101.94}, "sites": [["Ag", "2a", 0, 0, 0], ["Mn", "2d", 0, 0.5, 0.5], ["O", "4i", 0.099, 0, 0.3353]], "relaxed_in": "r²SCAN+U (U = 1.7 eV on Mn)", "starting_structure": "a calculated one from the Materials Cloud three-dimensional crystals database, as copied in the data set Massive Atomic Diversity"}, "values": {"magnetic_order": "antiferromagnetic", "kind_of_order_is_decided_in_this_method": true, "net_moment_μB_per_formula_unit": 0.0, "site_moments_μB": {"Mn": [3.35, -3.35], "O": [0.04, -0.04]}, "list_of_orders": [{"order": "the ground state's order (spins opposed in all of the Mn–Mn pairs at 2.91 Å, half at 3.15 Å, all at 5.59 Å and none at 6.35 Å)", "energy_meV_per_magnetic_atom": -30}, {"order": "spins opposed in all of the Mn–Mn pairs at 2.91 Å, half at 3.15 Å, all at 5.59 Å and all at 6.35 Å", "energy_meV_per_magnetic_atom": -29}, {"order": "spins opposed in all of the Mn–Mn pairs at 2.91 Å, half at 3.15 Å, none at 5.59 Å and none at 6.35 Å", "energy_meV_per_magnetic_atom": -26}, {"order": "spins opposed in all of the Mn–Mn pairs at 2.91 Å, half at 3.15 Å, none at 5.59 Å and all at 6.35 Å", "energy_meV_per_magnetic_atom": -25}, {"order": "parallel spins", "energy_meV_per_magnetic_atom": 0}]}, "ground_state": {"method": "r²SCAN+U", "program": "dft", "energy_above_hull_meV_per_atom": 0}, "notes_on_the_results": {"notes": ["By their coarse meshes of k-points, the list's energies can be several meV off.", "Spins are opposed in all of the Mn–Mn pairs at 2.90 Å and in half at 3.15 Å. The spins form alternating (110) layers, 2.6 Å apart.", "This is the lowest state found from nine collinear starts. The list's distances and energies, per Mn, are from rougher runs with fewer k-points, on the structure relaxed from parallel spins. With the two compared states relaxed and with the full k-points, this state lies 31 meV per Mn below parallel spins. The list leaves out further states, from −1.2 up.", "In its magnetic order, a distortion strains the crystal by up to 0.3%, which is averaged out in the structure that is given.", "The electrons with a U may settle in several states, and this is the lowest that a search found in this cell."]}}